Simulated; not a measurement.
{"material": "amorphous Hf₀.₆Si₀.₄O₂ on 4H-SiC", "family": "amorphous insulators on GaN and silicon carbide", "design": {"channel": "4H-SiC", "host": "Hf", "guest": "Si", "share": 0.4, "nitrogen": 0}, "what": "one cell of amorphous Hf₀.₆Si₀.₄O₂", "formula": "Hf21O70Si14", "method": "Quenched from the melt with the learned potential PET-MAD, which also gave the vibrations, and relaxed with its cell in r²SCAN (our DFT code). The gap with vibrations is from one snapshot, so its difference from the gap at rest is noisy. A gap is at Γ. It passes over one filled level for every 20 anions, and up to as many empty ones that are spread over fewer than ten atoms. The optical permittivity is from r²SCAN in VASP.", "check_against_measurements": {"summary": "Barriers for holes were compared with 18 photoemission values from three groups, mostly of simple oxides on GaN. A change of insulator within one group's values was 0.63 eV off, against 1.03 eV for predicting no change, but among the metal oxides alone it was hardly better than predicting no change. Barriers for electrons failed the same check (1.6 eV off, no better than no change), and oxynitrides, the interface's own dipole and the other properties are unchecked.", "properties": {"barrier for holes": {"bar": "missed, with an error in a change of 0.63 eV, where 0.5 was allowed and predicting no change gives 1.03", "least_change_taken_as_resolved": "0.65 eV"}}, "failed": {"barrier for electrons": "an error in a change of 1.63 eV, against a bar of 0.50 and 1.60 for predicting no change"}}, "caveats": ["The hybrid's gaps of these glasses can miss those of real films by about 2 eV either way. Silica's is 9.9 eV against a measured 8.9 (Afanas'ev and Stesmans, 2000), and MgO's barriers on GaN are 2.3 eV for holes and 0.1 for electrons, against a measured 1.2 and 2.8 (Supardan and colleagues, 2019)."], "caution": "Some of these results are doubtful; see the notes after them.", "quench_ps": 14.1, "partly_crystallised": false, "density_g_cm3": 5.302, "optical_permittivity_zz": 2.909, "gap_ev": {"r2scan": 4.88, "hse06": 5.983, "dielectric_dependent_pbe0": 7.649, "dielectric_dependent_pbe0_with_vibrations": 7.41}, "cations": {"Hf": {"anions_around": 5.667, "median_bond_angstrom": 2.054}, "Si": {"anions_around": 4.0, "median_bond_angstrom": 1.629}}, "largest_force_left_ev_angstrom": 0.055, "structure_from_learned_potential": {"lattice_angstrom": [[11.782, 0.0, 0.0], [0.0, 11.782, 0.0], [0.0, 0.0, 11.782]], "sites_fractional": [["Hf", 0.0892, 0.1335, 0.9145], ["O", 0.7428, 0.5607, 0.6824], ["O", 0.3734, 0.1646, 0.093], ["Hf", 0.0657, 0.2871, 0.6131], ["O", 0.4061, 0.0445, 0.618], ["O", 0.551, 0.8698, 0.0095], ["O", 0.3818, 0.7018, 0.4472], ["O", 0.2784, 0.1491, 0.8862], ["O", 0.809, 0.0275, 0.7253], ["O", 0.7336, 0.9185, 0.5687], ["O", 0.473, 0.2536, 0.9041], ["O", 0.3583, 0.2613, 0.6876], ["O", 0.3106, 0.8791, 0.8755], ["O", 0.1673, 0.2934, 0.4679], ["Si", 0.0267, 0.4011, 0.8213], ["Hf", 0.0958, 0.1305, 0.3852], ["Si", 0.3578, 0.2284, 0.9709], ["O", 0.2967, 0.4748, 0.4187], ["Hf", 0.8414, 0.2647, 0.4587], ["Si", 0.7367, 0.1697, 0.0383], ["O", 0.1975, 0.9471, 0.7014], ["Hf", 0.1384, 0.3394, 0.0961], ["Hf", 0.3818, 0.8552, 0.0207], ["O", 0.743, 0.1265, 0.4127], ["O", 0.7851, 0.3288, 0.2587], ["O", 0.5554, 0.2303, 0.5571], ["O", 0.7884, 0.2148, 0.6098], ["Si", 0.5124, 0.3048, 0.4535], ["O", 0.6444, 0.2017, 0.1454], ["O", 0.0816, 0.5589, 0.3563], ["O", 0.7543, 0.8235, 0.0343], ["O", 0.6552, 0.9514, 0.2001], ["Hf", 0.2802, 0.1139, 0.7056], ["Hf", 0.6637, 0.6948, 0.9717], ["O", 0.314, 0.9095, 0.4102], ["Si", 0.6083, 0.564, 0.7245], ["O", 0.3166, 0.9556, 0.1371], ["O", 0.4464, 0.0741, 0.279], ["O", 0.2222, 0.3567, 0.2595], ["Si", 0.2673, 0.3421, 0.3888], ["Hf", 0.8696, 0.6364, 0.7675], ["O", 0.9579, 0.2147, 0.3109], ["Hf", 0.155, 0.5997, 0.7483], ["Hf", 0.6168, 0.0711, 0.3081], ["Si", 0.5416, 0.5496, 0.2066], ["Si", 0.9009, 0.2718, 0.199], ["O", 0.9285, 0.1319, 0.8906], ["Hf", 0.3761, 0.0548, 0.4545], ["O", 0.1299, 0.7587, 0.8006], ["O", 0.9624, 0.9033, 0.6112], ["Si", 0.6509, 0.3151, 0.2261], ["Si", 0.6692, 0.9241, 0.0658], ["Hf", 0.3987, 0.5664, 0.5338], ["Hf", 0.5162, 0.274, 0.7411], ["O", 0.9581, 0.3952, 0.5156], ["O", 0.5789, 0.2653, 0.3346], ["O", 0.208, 0.0835, 0.5275], ["O", 0.5957, 0.5848, 0.328], ["O", 0.242, 0.7253, 0.285], ["O", 0.3801, 0.2626, 0.4201], ["O", 0.5538, 0.0231, 0.4554], ["O", 0.5788, 0.6472, 0.8285], ["O", 0.2838, 0.5861, 0.6445], ["O", 0.9984, 0.5341, 0.844], ["O", 0.9329, 0.3237, 0.7523], ["O", 0.0027, 0.6199, 0.6403], ["O", 0.4034, 0.5358, 0.1987], ["O", 0.5925, 0.4226, 0.1738], ["Si", 0.1818, 0.883, 0.8244], ["O", 0.8272, 0.795, 0.7442], ["O", 0.3027, 0.3519, 0.0105], ["O", 0.7296, 0.3951, 0.4654], ["O", 0.0773, 0.3334, 0.9284], ["O", 0.1685, 0.7712, 0.4967], ["O", 0.7947, 0.6161, 0.9153], ["O", 0.9809, 0.3681, 0.1499], ["O", 0.5883, 0.6244, 0.1018], ["O", 0.3599, 0.6964, 0.0368], ["O", 0.5566, 0.6099, 0.6008], ["O", 0.6315, 0.1492, 0.742], ["O", 0.1842, 0.5232, 0.1109], ["O", 0.2507, 0.5517, 0.8757], ["O", 0.2417, 0.1163, 0.2894], ["Hf", 0.9759, 0.5598, 0.4842], ["Hf", 0.1109, 0.9213, 0.5472], ["O", 0.9854, 0.1713, 0.5198], ["O", 0.1168, 0.1761, 0.7331], ["O", 0.1216, 0.4184, 0.7171], ["O", 0.1094, 0.9666, 0.9044], ["Hf", 0.2257, 0.5599, 0.2738], ["O", 0.8548, 0.1776, 0.111], ["Hf", 0.6765, 0.5479, 0.4726], ["Hf", 0.8115, 0.1879, 0.7879], ["Si", 0.3358, 0.0786, 0.1936], ["Hf", 0.3229, 0.5352, 0.0183], ["O", 0.5623, 0.4361, 0.7414], ["O", 0.5086, 0.4372, 0.479], ["O", 0.8262, 0.6165, 0.4479], ["O", 0.7335, 0.251, 0.9308], ["Hf", 0.6747, 0.0802, 0.5833], ["O", 0.0578, 0.9753, 0.396], ["O", 0.1261, 0.1765, 0.0766], ["Si", 0.8345, 0.9067, 0.6624], ["Si", 0.2745, 0.7788, 0.407], ["O", 0.702, 0.0424, 0.0038]]}, "structure_after_r2scan": {"lattice_angstrom": [[11.876, 0.072, -0.035], [0.072, 11.911, -0.296], [-0.035, -0.296, 11.658]], "sites_fractional": [["Hf", 0.1012, 0.1408, 0.911], ["O", 0.7341, 0.5643, 0.6758], ["O", 0.3759, 0.1739, 0.0933], ["Hf", 0.0683, 0.2888, 0.6149], ["O", 0.4117, 0.046, 0.6078], ["O", 0.5569, 0.8605, 0.0054], ["O", 0.3491, 0.6779, 0.4202], ["O", 0.2888, 0.1526, 0.8826], ["O", 0.8336, 0.0213, 0.768], ["O", 0.7304, 0.9349, 0.5947], ["O", 0.4784, 0.2615, 0.9088], ["O", 0.3648, 0.2617, 0.6921], ["O", 0.3127, 0.8725, 0.8666], ["O", 0.1677, 0.2892, 0.4673], ["Si", 0.028, 0.4101, 0.8231], ["Hf", 0.0956, 0.1297, 0.379], ["Si", 0.3626, 0.2362, 0.9721], ["O", 0.296, 0.4662, 0.4261], ["Hf", 0.8408, 0.2556, 0.4654], ["Si", 0.7371, 0.1581, 0.0396], ["O", 0.1998, 0.9542, 0.6984], ["Hf", 0.1354, 0.3497, 0.0996], ["Hf", 0.3878, 0.8505, 0.0105], ["O", 0.7391, 0.126, 0.4081], ["O", 0.7801, 0.3278, 0.2565], ["O", 0.5538, 0.2352, 0.5573], ["O", 0.793, 0.1978, 0.6135], ["Si", 0.5077, 0.3046, 0.4539], ["O", 0.6428, 0.1933, 0.1453], ["O", 0.0902, 0.5559, 0.3694], ["O", 0.7585, 0.8125, 0.0355], ["O", 0.6583, 0.9475, 0.1972], ["Hf", 0.2876, 0.1163, 0.6996], ["Hf", 0.6621, 0.6856, 0.9793], ["O", 0.3329, 0.8986, 0.3917], ["Si", 0.6019, 0.569, 0.7251], ["O", 0.3214, 0.9623, 0.1189], ["O", 0.4466, 0.0751, 0.2703], ["O", 0.2216, 0.3517, 0.2591], ["Si", 0.2653, 0.3375, 0.3884], ["Hf", 0.8649, 0.6357, 0.7656], ["O", 0.9541, 0.2134, 0.3133], ["Hf", 0.1529, 0.6048, 0.7494], ["Hf", 0.6157, 0.0729, 0.2998], ["Si", 0.5407, 0.5434, 0.2105], ["Si", 0.8971, 0.268, 0.2011], ["O", 0.9433, 0.1612, 0.9005], ["Hf", 0.375, 0.0493, 0.4415], ["O", 0.1284, 0.7671, 0.7909], ["O", 0.9551, 0.9055, 0.6122], ["Si", 0.6471, 0.3111, 0.2258], ["Si", 0.6745, 0.9158, 0.062], ["Hf", 0.3941, 0.5689, 0.5312], ["Hf", 0.5203, 0.2796, 0.7454], ["O", 0.9569, 0.3882, 0.5158], ["O", 0.5765, 0.2654, 0.3344], ["O", 0.212, 0.0813, 0.5204], ["O", 0.5912, 0.5751, 0.337], ["O", 0.2149, 0.7322, 0.2728], ["O", 0.3787, 0.2597, 0.4184], ["O", 0.5526, 0.0236, 0.4443], ["O", 0.5738, 0.6538, 0.8324], ["O", 0.2839, 0.5911, 0.6469], ["O", 0.9963, 0.5427, 0.8443], ["O", 0.9376, 0.3283, 0.7517], ["O", 0.9982, 0.6151, 0.6391], ["O", 0.4029, 0.5382, 0.201], ["O", 0.5852, 0.414, 0.1736], ["Si", 0.1844, 0.8882, 0.8181], ["O", 0.8279, 0.793, 0.7455], ["O", 0.3039, 0.3586, 0.0104], ["O", 0.7287, 0.3849, 0.4753], ["O", 0.0826, 0.3499, 0.9303], ["O", 0.1703, 0.7934, 0.4946], ["O", 0.7869, 0.606, 0.9087], ["O", 0.9769, 0.361, 0.1547], ["O", 0.5925, 0.615, 0.1095], ["O", 0.3666, 0.697, 0.0396], ["O", 0.5471, 0.614, 0.6036], ["O", 0.6319, 0.1506, 0.7394], ["O", 0.1855, 0.5266, 0.123], ["O", 0.2388, 0.5617, 0.8835], ["O", 0.2436, 0.1117, 0.2853], ["Hf", 0.9718, 0.5489, 0.4829], ["Hf", 0.0999, 0.9351, 0.5482], ["O", 0.9908, 0.1674, 0.521], ["O", 0.1255, 0.1807, 0.7301], ["O", 0.1226, 0.4235, 0.718], ["O", 0.1147, 0.9748, 0.9019], ["Hf", 0.2337, 0.5677, 0.2879], ["O", 0.8533, 0.1679, 0.1146], ["Hf", 0.6766, 0.5377, 0.4811], ["Hf", 0.8201, 0.1846, 0.7928], ["Si", 0.3372, 0.0835, 0.1839], ["Hf", 0.3169, 0.5387, 0.0237], ["O", 0.5621, 0.4418, 0.7433], ["O", 0.5056, 0.4358, 0.4844], ["O", 0.822, 0.6013, 0.4451], ["O", 0.7312, 0.2385, 0.9354], ["Hf", 0.6605, 0.0847, 0.577], ["O", 0.0579, 0.9776, 0.3899], ["O", 0.1383, 0.1874, 0.0737], ["Si", 0.836, 0.912, 0.6811], ["Si", 0.2631, 0.7845, 0.3931], ["O", 0.7068, 0.0304, 0.0016]]}, "notes_on_the_results": {"known_limit": "Against 12 measured cases on GaN and SiC, ten of this method's conduction edges were within about 0.8 eV, as often high as low. MgO's was about 3 eV too low, and that of an oxide of Al and Ti 1.5 eV too high. So a change in the barrier for electrons between insulators was no better than predicting none. "}, "run_times": ["r²SCAN and HSE06 on the channel's crystal in our DFT code (8 atoms): 8 s on 16 vCPUs (Intel Xeon).", "melt, quench and vibrations of the glass with PET-MAD, 6 runs (105 atoms): 1,187 to 1,259 s each on 4 vCPUs (Intel Xeon).", "r²SCAN relaxation of the glass in our DFT code, 6 runs (105 atoms): 178 to 429 s each on 16 vCPUs (AMD EPYC, Intel Xeon).", "levels of the glass in our DFT code, once with HSE06 and twice with dielectric-dependent PBE0, 6 runs (105 atoms): 356 to 573 s each on 16 vCPUs (AMD EPYC, Intel Xeon).", "melt and quench of the insulator on the channel with PET-MAD, 10 runs (279 atoms): 762 to 1,718 s each on 16 vCPUs (AMD EPYC, Intel Xeon).", "r²SCAN relaxation of the stack in our DFT code, 10 runs (375 atoms): 194 to 425 s each on 16 vCPUs (AMD EPYC, Intel Xeon)."]}